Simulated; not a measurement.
{"formula": "MgIn2S4", "space_group": "Fd-3m", "property": "infrared spectrum", "method": {"name": "r²SCAN, from the harmonic vibrations at Γ and the Born charges", "program": "dft", "known_error": "In our tests of r²SCAN on 200 measured infrared and Raman lines of 41 crystals, half of the frequencies were within 1.6% and nine in ten within 7%, soft ones worst, but no intensity was compared with a measurement."}, "notes": ["By symmetry, the optical modes are A1g + Eg + 3T2g, seen in Raman spectra alone; 4T1u, seen in infrared spectra alone; and 2A2u + 2Eu + T1g + 2T2u, seen in neither.", "The lines are at their harmonic, transverse frequencies. Stability away from Γ wasn't calculated. Intensities are areas, averaged over directions and for a mole of the formula as it's written. A relative one has the largest as 100, and is null where symmetry forbids the line. Only the main shares of the kinetic energy are given. A line with no motion named may still stretch bonds.", "The remaining notes are on the crystal's structure and ground state.", "The gap in r²SCAN is typically 20 to 30% too narrow, by our tests."], "caution": "The crystal's structure or ground state is in some doubt; see the notes after the results.", "structure": {"origin_choice": 2, "cell": {"a": 10.8}, "sites": [["Mg", "8a", 0.125, 0.125, 0.125], ["In", "16d", 0.5, 0.5, 0.5], ["S", "32e", 0.257, 0.257, 0.257]], "relaxed_in": "r²SCAN", "starting_structure": "a calculated one from the Materials Project"}, "values": {"infrared_active_lines": 4, "strongest_line_cm-1": 210, "its_intensity_km_per_mol": 1782, "total_intensity_km_per_mol": 3078, "highest_polar_longitudinal_frequency_cm-1": 376, "lines": [{"frequency_cm-1": 56, "symmetry": "T2u", "relative_intensity": null, "raman_active": false, "kinetic_energy": "In 87%"}, {"frequency_cm-1": 86, "symmetry": "Eu", "relative_intensity": null, "raman_active": false, "kinetic_energy": "In 94%"}, {"frequency_cm-1": 100, "symmetry": "T1u", "relative_intensity": 0, "raman_active": false, "kinetic_energy": "In 66%, S 18%, Mg 15%"}, {"frequency_cm-1": 174, "symmetry": "T1g", "relative_intensity": null, "raman_active": false, "kinetic_energy": "S 100%", "motion": "stretches In–S"}, {"frequency_cm-1": 174, "symmetry": "T2g", "relative_intensity": null, "raman_active": true, "kinetic_energy": "S 57%, Mg 43%"}, {"frequency_cm-1": 181, "symmetry": "Eg", "relative_intensity": null, "raman_active": true, "kinetic_energy": "S 100%", "motion": "stretches In–S"}, {"frequency_cm-1": 190, "symmetry": "A2u", "relative_intensity": null, "raman_active": false, "kinetic_energy": "In 97%"}, {"frequency_cm-1": 210, "symmetry": "T1u", "relative_intensity": 100, "raman_active": false, "kinetic_energy": "S 68%, In 32%", "motion": "stretches In–S"}, {"frequency_cm-1": 228, "symmetry": "T2u", "relative_intensity": null, "raman_active": false, "kinetic_energy": "S 87%", "motion": "stretches In–S"}, {"frequency_cm-1": 242, "symmetry": "T1u", "relative_intensity": 7, "raman_active": false, "kinetic_energy": "In 40%, Mg 40%, S 19%"}, {"frequency_cm-1": 270, "symmetry": "T2g", "relative_intensity": null, "raman_active": true, "kinetic_energy": "S 81%, Mg 19%"}, {"frequency_cm-1": 277, "symmetry": "Eu", "relative_intensity": null, "raman_active": false, "kinetic_energy": "S 94%", "motion": "stretches In–S"}, {"frequency_cm-1": 325, "symmetry": "T1u", "relative_intensity": 65, "raman_active": false, "kinetic_energy": "S 61%, Mg 38%", "motion": "stretches Mg–S"}, {"frequency_cm-1": 326, "symmetry": "T2g", "relative_intensity": null, "raman_active": true, "kinetic_energy": "S 61%, Mg 39%", "motion": "stretches Mg–S"}, {"frequency_cm-1": 348, "symmetry": "A2u", "relative_intensity": null, "raman_active": false, "kinetic_energy": "S 97%", "motion": "stretches In–S"}, {"frequency_cm-1": 354, "symmetry": "A1g", "relative_intensity": null, "raman_active": true, "kinetic_energy": "S 100%"}]}, "ground_state": {"method": "r²SCAN", "program": "dft", "energy_above_hull_meV_per_atom": 0, "magnetic_order": "none"}, "notes_on_the_results": {"notes": ["The Born charges, as means over directions and each element's atoms, are 2.33 for Mg, 3.30 for In and −2.24 for S. A flat surface's strongest phonon polariton, at which the permittivity is −1, lies at 366 cm⁻¹.", "The remaining notes are on the crystal's structure and ground state.", "Only estimates put some other structures of this formula higher, so one may still be lower. They rest partly on a stored DFT result in the DFT code's r²SCAN+rVV10, shifted by a fit to the scale of the DFT code's r²SCAN, and partly on a structure that a learned potential relaxed, and DFT didn't."]}, "run_times": {"this_property": ["r²SCAN DFPT Γ-point phonons, permittivity and Born charges with their ground state (14 atoms, 4×4×4 k-mesh, 4×4×4 k-mesh for the density and further k-points of its own for the field's response): 32 s on 16 vCPUs (AMD EPYC)."]}}